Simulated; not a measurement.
{"formula": "La4ZnAl3", "space_group": "R-3m", "property": "orbital make-up of the electronic states", "method": {"name": "r²SCAN, with Löwdin's projections of the states", "program": "our DFT code", "known_error": "In our tests on 61 crystals, our DFT code and VASP agreed within 0.05 eV on a centre and 1 point on a share nine times in ten, but another choice of orbitals often changes a share by 10 to 60% of itself, and typically moves a centre by 0.1 eV, or by 0.3 for an early metal's d and 0.7 for a metal's p."}, "notes": ["Our DFT code projects the states on free atoms' orbitals, made orthogonal by Löwdin's method, and our own script averages over energy, so counts and shares are approximate.", "A shell's centre is the mean energy of the middle 80% of its filled states, over all its element's atoms, and its marks are the means around their 10% and 90% points. Its count includes its share of the bonds, so a formally empty shell has one too.", "In our tests against measurement (in arXiv:1505.05245 and arXiv:2007.11150), r²SCAN put the d states of Zn and Cd 1.6 to 3.2 eV too high.", "Energies are from the Fermi level, and states are counted down to −12 eV, or −17 for La 5d, Zn 3d and Al 3p. A shell may have gaps between its marks, so its centre is a mean and needn't be a level. Weight in a distant band can pull a mark far out, and the centre too.", "Densities of states are of both spins, and are converged to about 5%, except beside narrow peaks and in dips. Those at the Fermi level are averaged over about 0.1 eV, so beside a steep edge they take in its tail.", "The rest of the states lies in shells that aren't named, such as most elements' outer s, or in no orbital, as between the atoms. Most metals' empty p shells aren't projected on, so their neighbours' counts and shares take in part of that weight.", "The d shell of La is wide enough to take in part of the neighbours' states, so its weight in the filled states and at the Fermi level can be too high.", "The f shell of La is empty in the free atom, so its count is mixed in from other states, and its weight in the filled states and at the Fermi level depends much on the projection."], "structure": {"cell": {"a": 5.377, "c": 26.382}, "sites": [["La", "6c", 0, 0, 0.1232], ["La", "6c", 0, 0, 0.3731], ["Zn", "3a", 0, 0, 0], ["Al", "3b", 0, 0, 0.5], ["Al", "6c", 0, 0, 0.2495]], "relaxed_in": "r²SCAN", "starting_structure": "a calculated one from the Alexandria database"}, "values": {"filled_shells": {"La 5d": {"electrons_per_atom": 2.4, "centre_eV": -1.73, "lower_mark_eV": -4.6, "upper_mark_eV": -0.3}, "La 4f": {"electrons_per_atom": 0.2, "centre_eV": -0.91, "lower_mark_eV": -3.1, "upper_mark_eV": -0.2}, "Zn 3d": {"electrons_per_atom": 10.0, "centre_eV": -7.17, "lower_mark_eV": -7.2, "upper_mark_eV": -7.1}, "Al 3p": {"electrons_per_atom": 2.0, "centre_eV": -1.36, "lower_mark_eV": -3.4, "upper_mark_eV": -0.3}}, "states_at_the_fermi_level_per_eV_per_atom": 0.65, "mean_states_per_eV_per_atom_in_ranges_from_the_fermi_level": {"−1.5 to 0 eV": 0.83, "−0.3 to 0 eV": 0.92, "0 to 0.3 eV": 0.49, "0 to 1.5 eV": 1.01}, "shares_at_the_fermi_level_percent": {"La 5d": 59, "Al 3p": 21, "La 4f": 8, "the rest": 12}, "states_at_the_fermi_level_per_eV_per_atom_of_its_element": {"La 5d": 0.77, "La 4f": 0.1, "Zn 3d": 0.011, "Al 3p": 0.37}}, "ground_state": {"method": "r²SCAN", "program": "our DFT code", "energy_above_hull_meV_per_atom": 65, "magnetic_order": "none"}, "notes_on_the_results": {"notes": ["Within 1.5 eV of the Fermi level the density of states, per eV and atom and averaged over about 0.1 eV, is highest (2.09) at +1.00 eV. Within 1.5 eV of the Fermi level it is lowest (0.26) at +0.45 eV."]}, "run_times": {"this_property": ["Our DFT code, r²SCAN single point with density of states (8 atoms, 8×8×8 k-mesh, 14×14×14 k-mesh for the density of states): 21 s on 16 vCPUs (AMD EPYC)."]}}